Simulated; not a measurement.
{"formula": "Ba3Cu2Al2F16", "space_group": "P2_1", "property": "magnetic ground state among collinear orders", "method": {"name": "r²SCAN", "program": "dft", "known_error": "On insulators without a U in our tests, it told rightly whether a magnet has a net moment or is an antiferromagnet in 124 of 135, missed measured ordered moments by 0.4 μB on average, and gave an order to 9 of 22 that really have none. Its competing phases and elements may have used one too. Put on one zero, their energies agreed within 0.13 meV per atom in nine of ten, but about one magnetic run in fifty ended in another state."}, "notes": ["The moments are spins alone, and a site's is that within a sphere whose radius is about 0.4 of its atom's shortest bond.", "A label such as Cu1 counts that element's sites, in the structure's order."], "caution": "Some of these results are doubtful; see the notes after them.", "structure": {"cell": {"a": 7.342, "b": 5.305, "c": 15.983, "beta": 96.51}, "sites": [["Ba", "2a", 0.165, 0, 0.1146], ["Ba", "2a", 0.2532, 0.0716, 0.53], ["Ba", "2a", 0.3111, 0.019, 0.8163], ["Cu", "2a", 0.2157, 0.5481, 0.3047], ["Cu", "2a", 0.4375, 0.0726, 0.3291], ["Al", "2a", 0.0804, 0.5816, 0.6593], ["Al", "2a", 0.33, 0.5256, 0.9755], ["F", "2a", 0.0337, 0.3868, 0.3663], ["F", "2a", 0.0518, 0.6318, 0.2099], ["F", "2a", 0.0571, 0.6328, 0.7675], ["F", "2a", 0.1022, 0.56, 0.5464], ["F", "2a", 0.1379, 0.9282, 0.3623], ["F", "2a", 0.1435, 0.7358, 0.9471], ["F", "2a", 0.1851, 0.2585, 0.956], ["F", "2a", 0.2089, 0.2995, 0.678], ["F", "2a", 0.2925, 0.7644, 0.6707], ["F", "2a", 0.3015, 0.5362, 0.0841], ["F", "2a", 0.367, 0.2534, 0.2307], ["F", "2a", 0.3893, 0.3945, 0.3894], ["F", "2a", 0.4001, 0.5148, 0.8727], ["F", "2a", 0.4057, 0.7614, 0.2632], ["F", "2a", 0.4699, 0.8206, 0.9925], ["F", "2a", 0.4997, 0.4195, 0.5674]], "relaxed_in": "r²SCAN", "starting_structure": "a measured one from the Crystallography Open Database"}, "values": {"magnetic_order": "ferrimagnetic", "kind_of_order_is_decided_in_this_method": true, "net_moment_μB_per_formula_unit": 0.0, "site_moments_μB": {"Cu1": 0.77, "Cu2": -0.75, "F1": 0.05, "F2": 0.06, "F11": -0.06, "F16": -0.06}, "list_of_orders": [{"order": "spins opposed in all of the Cu1–Cu2 pairs at 3.00 Å, all at 3.23 Å, none of the Cu2–Cu2 pairs at 6.05 Å, all of the Cu1–Cu2 pairs at 6.30 Å and all of the Cu1–Cu1 pairs at 10.25 Å", "energy_meV_per_magnetic_atom": -1.6}, {"order": "the ground state's order (spins opposed in all of the Cu1–Cu2 pairs at 3.00 Å, all at 3.23 Å, none of the Cu2–Cu2 pairs at 6.05 Å, all of the Cu1–Cu2 pairs at 6.30 Å and none of the Cu1–Cu1 pairs at 10.25 Å)", "energy_meV_per_magnetic_atom": -1.6}, {"order": "spins opposed in all of the Cu1–Cu2 pairs at 3.00 Å, all at 3.23 Å, none of the Cu2–Cu2 pairs at 6.05 Å, none of the Cu1–Cu2 pairs at 6.30 Å and all of the Cu1–Cu1 pairs at 10.25 Å", "energy_meV_per_magnetic_atom": -1.6}, {"order": "parallel spins", "energy_meV_per_magnetic_atom": 0}]}, "ground_state": {"method": "r²SCAN", "program": "dft", "energy_above_hull_meV_per_atom": 0}, "notes_on_the_results": {"notes": ["By their coarse meshes of k-points, the list's energies can be several meV off.", "Its opposed Cu moments are equal, as in an antiferromagnet, and it counts as ferrimagnetic only because no symmetry relates their sites. Spins are opposed in all of the Cu1–Cu2 pairs at 3.00 Å and in all at 3.23 Å.", "This is the lowest state found from 21 collinear starts. The list's distances and energies, per Cu, are from rougher runs with fewer k-points, on the structure relaxed from parallel spins. With the full k-points, and relaxed only where that promised a gain, this state lies 1.6 meV per Cu below parallel spins. Relaxing this order promised next to no gain, so its structure is the one to which the parallel start relaxed. The list leaves out further states, from −1.6 up.", "Without a U, the gap in r²SCAN of a compound with moments on an open d shell can be several times too narrow."]}}